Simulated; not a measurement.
{"formula": "V5Ge", "space_group": "Cmmm", "property": "relaxed structure and formation energy", "method": {"name": "r²SCAN", "program": "dft", "known_error": "On magnetic metals in our tests, it missed measured formation enthalpies by 0.08 eV per atom and volumes by 2% on average. Its competing phases and elements may have used one too. Put on one zero, their energies agreed within 0.13 meV per atom in nine of ten, but about one magnetic run in fifty ended in another state."}, "notes": ["A learned potential took the relaxation's first steps, and DFT finished it. No distortion of lower symmetry was looked for, except any that an order of spins or orbitals brings, so the crystal may be unstable against one.", "The hull is built from a list of measured and predicted phases of these elements, in the same method. Most of those were relaxed by a learned potential and then loosely by DFT, which in a few left the potential's cell as it was.", "In our tests the cohesive energies of 22 transition metals missed by 0.4 eV per atom on average, and a compound carries its elements' errors in proportion.", "The states at the Fermi level are averaged over about 0.1 eV.", "A label such as V1 counts that element's sites, in the structure's order.", "The formation energy is relative to bcc V and diamond Ge.", "Our list of phases has no other structure of this formula, so none was compared."], "caution": "Some of these results are doubtful; see the notes after them.", "structure": {"cell": {"a": 4.134, "b": 12.349, "c": 3.143}, "sites": [["V", "2a", 0, 0, 0], ["V", "4i", 0, 0.3278, 0], ["V", "4j", 0, 0.161, 0.5], ["Ge", "2c", 0.5, 0, 0.5]], "relaxed_in": "r²SCAN", "before_relaxation": {"source": "a calculated one from the Alexandria database", "space_group": "Cmmm", "cell": {"a": 4.155, "b": 12.389, "c": 3.149}, "sites": [["V", "2a", 0, 0, 0], ["V", "4i", 0, 0.3271, 0], ["V", "4j", 0, 0.1614, 0.5], ["Ge", "2c", 0.5, 0, 0.5]]}}, "values": {"formation_energy_eV_per_atom": -0.217, "energy_above_hull_meV_per_atom": 48, "cohesive_energy_eV_per_atom": 4.76, "band_gap_eV": 0.0, "states_at_fermi_level_per_eV_per_atom": 0.81, "unenhanced_sommerfeld_coefficient_mJ_per_K2_per_mol_of_atoms": 1.91, "density_g_per_cm3": 6.77, "volume_Å3_per_atom": 13.37, "magnetic_order": "antiferromagnetic", "kind_of_order_is_decided_in_this_method": false, "net_moment_μB_per_formula_unit": 0.0, "dimensions_of_bonding": 3, "is_polar": false, "nearest_neighbours_Å": {"V–V": 2.53, "V–Ge": 2.6}, "neighbours": {"V1": "10 V (4 at 2.53, 4 at 2.97 and 2 at 3.14 Å) and 4 Ge at 2.60 Å", "V2": "12 V at 2.59 to 3.14 Å and 2 Ge at 2.64 Å", "V3": "12 V (8 at 2.53 to 2.60 and 4 at 3.02 to 3.14 Å) and 2 Ge at 2.87 Å", "Ge": "12 V (4 at 2.60, 4 at 2.64 and 4 at 2.87 Å)"}, "shortest_distances_of_other_pairs_Å": {"Ge–Ge": 3.14}, "lowest_mixture_of_other_formulas": [{"formula": "V7Ge", "space_group": "Pm-3", "share_of_atoms": 0.667, "formation_energy_eV_per_atom": -0.205, "structure_is_by_analogy": true}, {"formula": "V3Ge", "space_group": "Pm-3n", "share_of_atoms": 0.333, "formation_energy_eV_per_atom": -0.384, "structure_is_from": "the Materials Project"}], "energy_above_that_mixture_meV_per_atom": 48}, "notes_on_the_results": {"notes": ["The relaxed crystal is itself among the listed phases, one from Alexandria.", "The magnetic order is undecided, since the lowest states are too close to rank with confidence. Only some starts reach its moments, and DFT often gives such a metal moments that the real one lacks, so this one's may not be real."]}, "run_times": {"relaxation_and_ground_state": ["The learned potential PET-OMat, first guess at the structure, which DFT may not use (6 atoms): 7 s on 4 vCPUs (Intel Xeon).", "r²SCAN single point, 18 runs: from 7 s (6 atoms, 384 k-points, light settings) to 34 s (12 atoms, 192 k-points, spin-polarised, light settings) on 4 vCPUs (AMD EPYC), summing to 4.7 min.", "r²SCAN single point, 5 runs (12 atoms, spin-polarised): from 9 s (192 k-points, light settings) to 21 s (540 k-points) on 16 vCPUs (AMD EPYC), summing to 64 s.", "r²SCAN relaxation, 2 runs (6 atoms, 432 k-points, 6 steps): 12 to 13 s each on 4 vCPUs (AMD EPYC).", "r²SCAN relaxation (12 atoms, 540 k-points, spin-polarised, 6 steps): 40 s on 16 vCPUs (AMD EPYC).", "r²SCAN single point (12 atoms, 192 k-points, spin-polarised, light settings): 1.7 min on 4 vCPUs (AMD EPYC).", "r²SCAN single point with band energies (12 atoms, 540 k-points, bands at 210 k-points, spin-polarised): 23 s on 16 vCPUs (AMD EPYC).", "Together these used 61 vCPU-minutes."]}}